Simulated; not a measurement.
{"formula": "Ba2Ca3Mg2", "space_group": "Cmmm", "property": "magnetic ground state among collinear orders", "method": {"name": "r²SCAN", "program": "dft", "known_error": "On metals with no moment on V to Ni or in an f shell in our tests, it told rightly whether a magnet has a net moment or is an antiferromagnet in 4 of 7, gave moments to 7 of 18 that have no magnetic order, and made weak magnets' moments several times too large. Its competing phases and elements may have used any of our builds. Put on one zero, their energies agreed within 0.13 meV per atom in nine of ten, but about one magnetic run in fifty ended in another state."}, "notes": ["The moments are spins alone, and a site's is that within a sphere whose radius is about 0.4 of its atom's shortest bond.", "A label such as Ca1 counts that element's sites, in the structure's order."], "caution": "Some of these results are doubtful; see the notes after them.", "structure": {"cell": {"a": 4.269, "b": 34.358, "c": 4.09}, "sites": [["Ba", "4i", 0, 0.1922, 0], ["Ca", "2c", 0.5, 0, 0.5], ["Ca", "4i", 0, 0.0729, 0], ["Mg", "4j", 0, 0.3774, 0.5]], "relaxed_in": "r²SCAN", "starting_structure": "a calculated one from the Alexandria database"}, "values": {"magnetic_order": "antiferromagnetic", "kind_of_order_is_decided_in_this_method": true, "net_moment_μB_per_formula_unit": 0.0, "site_moments_μB": {"Ba": [0.02, -0.02], "Ca1": [0.03, -0.03], "Ca2": [0.02, -0.02], "Mg": [0.05, -0.05]}, "list_of_orders": [{"order": "the ground state's order", "energy_meV_per_magnetic_atom": -10.0}, {"order": "spins opposed in all of the Ca1–Ca1 pairs at 4.13 Å", "energy_meV_per_magnetic_atom": -2.3}, {"order": "an opposed order", "energy_meV_per_magnetic_atom": -0.7}, {"order": "parallel spins", "energy_meV_per_magnetic_atom": 0}]}, "ground_state": {"method": "r²SCAN", "program": "dft", "energy_above_hull_meV_per_atom": null}, "notes_on_the_results": {"notes": ["By their coarse meshes of k-points, the list's energies can be several meV off.", "Spins are parallel out to 8.54 Å, and opposed in all of the Mg–Mg pairs at 9.01 Å and in none of the Ca1–Mg pairs at 9.20 Å. Each spin is spread over several atoms or lies between them. The spin density's absolute value adds up to 1.24 μB per formula unit, and the moments within atomic spheres, without their signs, to 0.20. The state that counts as parallel spins has a net moment of 0.35 μB per formula unit, though part of that state's own spin density is opposed, so that its absolute value adds up to 1.05. DFT often gives a metal weak moments that the real one lacks, so this one's may not be real.", "This is the lowest state found from 15 collinear starts. The list's distances and energies, per magnetic atom, are from rougher runs with fewer k-points, on the structure relaxed from parallel spins. With the two compared states relaxed and with the full k-points, this state lies 9.1 meV per magnetic atom below parallel spins. Most of the moment lies outside the spheres of the atoms that count as magnetic, so these energies aren't couplings between those atoms' spins. The list leaves out the starts that lost their opposed spins, or that were compared only on other k-points, and some higher states. The atoms that count as magnetic here are 1/3 of the Ca and all of the Mg."]}}